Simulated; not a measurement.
{"formula": "Cu2MgV2O8", "space_group": "P2_1/c", "property": "magnetic ground state among collinear orders", "method": {"name": "r²SCAN", "program": "dft", "known_error": "On insulators without a U in our tests, it told rightly whether a magnet has a net moment or is an antiferromagnet in 124 of 135, missed measured ordered moments by 0.4 μB on average, and gave an order to 9 of 22 that really have none. Its competing phases and elements may have used one too. Put on one zero, their energies agreed within 0.13 meV per atom in nine of ten, but about one magnetic run in fifty ended in another state."}, "notes": ["The moments are spins alone, and a site's is that within a sphere whose radius is about 0.4 of its atom's shortest bond.", "A label such as Cu1 counts that element's sites, in the structure's order."], "caution": "Some of these results are doubtful; see the notes after them.", "structure": {"cell": {"a": 6.433, "b": 8.231, "c": 11.61, "beta": 90.19}, "sites": [["Cu", "4e", 0.1234, 0.0573, 0.3733], ["Cu", "4e", 0.2636, 0.686, 0.3729], ["Mg", "4e", 0.3874, 0.1622, 0.9506], ["V", "4e", 0.1085, 0.5862, 0.633], ["V", "4e", 0.396, 0.0392, 0.6543], ["O", "4e", 0.0081, 0.0991, 0.1404], ["O", "4e", 0.0787, 0.2171, 0.915], ["O", "4e", 0.1623, 0.5121, 0.0972], ["O", "4e", 0.1862, 0.6316, 0.774], ["O", "4e", 0.3095, 0.5757, 0.5295], ["O", "4e", 0.3767, 0.0382, 0.7986], ["O", "4e", 0.4166, 0.1051, 0.3844], ["O", "4e", 0.4629, 0.2324, 0.6057]], "relaxed_in": "r²SCAN", "starting_structure": "a measured one from the Crystallography Open Database"}, "values": {"magnetic_order": "antiferromagnetic", "kind_of_order_is_decided_in_this_method": true, "net_moment_μB_per_formula_unit": 0.0, "site_moments_μB": {"Cu1": [0.65, -0.65], "Cu2": [0.65, -0.65], "O1": [0.05, -0.05], "O2": [0.04, -0.04], "O3": [0.05, -0.05], "O5": [0.05, -0.05], "O7": [0.06, -0.06], "O8": [0.07, -0.07]}, "list_of_orders": [{"order": "the ground state's order (spins opposed in all of the Cu1–Cu2 pairs at 3.19 Å, none of the Cu1–Cu1 pairs at 3.48 Å, none of the Cu1–Cu2 pairs at 3.93 Å and all at 4.99 Å)", "energy_meV_per_magnetic_atom": -5.0}, {"order": "spins opposed in all of the Cu1–Cu2 pairs at 3.19 Å, none of the Cu1–Cu1 pairs at 3.48 Å, none of the Cu1–Cu2 pairs at 3.93 Å and none at 4.99 Å", "energy_meV_per_magnetic_atom": -4.7}, {"order": "spins opposed in all of the Cu1–Cu2 pairs at 3.19 Å, all of the Cu1–Cu1 pairs at 3.48 Å, none of the Cu1–Cu2 pairs at 3.93 Å and none at 4.99 Å", "energy_meV_per_magnetic_atom": -4.6}, {"order": "parallel spins", "energy_meV_per_magnetic_atom": 0}]}, "ground_state": {"method": "r²SCAN", "program": "dft", "energy_above_hull_meV_per_atom": 2}, "notes_on_the_results": {"notes": ["By their coarse meshes of k-points, the list's energies can be several meV off.", "Learned potentials relaxed some other structures of this formula and put them higher, and DFT didn't calculate them, so one may still be lower.", "Spins are opposed in all of the Cu1–Cu2 pairs at 3.19 Å and in none of the Cu1–Cu1 pairs at 3.48 Å.", "This is the lowest state found from 53 collinear starts. The list's distances and energies, per Cu, are from rougher runs with fewer k-points, on the structure relaxed from parallel spins. With the full k-points, and relaxed only where that promised a gain, this state lies 5.0 meV per Cu below parallel spins. Relaxing this order promised next to no gain, so its structure is the one to which the parallel start relaxed. The list leaves out further states, from −4.4 up.", "Without a U, the gap in r²SCAN of a compound with moments on an open d shell can be several times too narrow."]}}